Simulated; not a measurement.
{"formula": "Sr2SiO4", "space_group": "Pnma", "property": "Seebeck coefficient against doping and temperature", "of": {"carriers": "electrons"}, "method": {"name": "Boltzmann equation at a constant relaxation time, on r²SCAN's bands with spin–orbit coupling", "program": "The DFT code and BoltzTraP2 26.3.1", "known_error": "In our only tests with gaps over 1 eV in r²SCAN, on three oxides and TiCoSb, whose gaps reach 2.2 eV, it fell short of all 14 measured coefficients, typically by a third. Our checks add no k-points between the lines that a note describes, so a value can occasionally be off by several times what they show, above all where many bands cross near an edge, as in a supercell."}, "notes": ["Each mass is that of one parabolic band with as many electrons and the same conductivity or Seebeck coefficient.", "The values without an axis are for grains of all orientations side by side.", "While one sign of carrier conducts, the coefficient depends on how the relaxation time changes with energy, and not on its length. The second set of values has scattering in proportion to the density of states, which in doped crystals missed measurements by more, nearly always falling short, and sometimes had the wrong sign.", "The highest power factor is sought among the dopings of 10¹⁷ to 10²¹ per cm³ that give the coefficient the carriers' own sign, and leave the Fermi level within 0.5 eV of the gap.", "Doping only moves the Fermi level in the static crystal's bands, which is crude at 10²¹ per cm³. Phonon drag and polarons are left out, and whether the crystal can be so doped or so heated isn't calculated.", "The remaining notes are on the crystal's structure and ground state.", "A real form can lie above another if it is made at high pressure or temperature. DFT can also misrank two forms, as r²SCAN puts rutile above anatase, and hcp Co above bcc.", "The gap in r²SCAN is typically 20 to 30% too narrow, by our tests."], "caution": "The crystal's structure or ground state is in some doubt; see the notes after the results.", "values": {"net_doping_per_cm3": [1e+18, 1e+19, 1e+20, 1e+21], "seebeck_coefficient_microvolt_per_K": {"300 K": [-390, -201, -62, null], "600 K": [-480, -285, -115, null], "900 K": [-534, -338, -156, null]}, "seebeck_coefficient_with_scattering_by_density_of_states_microvolt_per_K": {"300 K": [-346, -160, -39, null], "600 K": [-433, -239, -78, null], "900 K": [-484, -288, -111, null]}, "seebeck_coefficient_by_axis_microvolt_per_K": {"a": {"300 K": [-390, -200, -62, null], "600 K": [-480, -284, -114, null], "900 K": [-533, -336, -154, null]}, "b": {"300 K": [-391, -201, -63, null], "600 K": [-481, -286, -115, null], "900 K": [-534, -338, -156, null]}, "c": {"300 K": [-390, null, -62, null], "600 K": [-481, -286, -115, null], "900 K": [-535, -338, -157, null]}}, "conductivity_over_relaxation_time_1e18_per_ohm_m_s": {"300 K": [0.062, 0.62, 5.9, null], "600 K": [0.06, 0.6, 5.7, null], "900 K": [0.058, 0.58, 5.6, null]}, "conductivity_over_relaxation_time_by_axis_1e18_per_ohm_m_s": {"a": {"300 K": [0.052, 0.52, 4.8, null], "600 K": [0.05, 0.5, 4.7, null], "900 K": [0.048, 0.48, 4.6, null]}, "b": {"300 K": [0.068, 0.68, 6.5, null], "600 K": [0.066, 0.66, 6.3, null], "900 K": [0.064, 0.64, 6.2, null]}, "c": {"300 K": [0.066, null, 6.3, null], "600 K": [0.064, 0.64, 6.1, null], "900 K": [0.062, 0.62, 6.0, null]}}, "fermi_level_above_the_conduction_band_bottom_eV": {"300 K": [-0.05, 0.02, 0.17, null], "600 K": [-0.16, -0.03, 0.15, null], "900 K": [-0.29, -0.1, 0.13, null]}, "conductivity_mass_in_electron_masses": {"300 K": [0.45, 0.46, 0.48, null], "600 K": [0.47, 0.47, 0.49, null], "900 K": [0.48, 0.49, 0.5, null]}, "seebeck_mass_in_electron_masses": {"300 K": [0.45, 0.45, 0.46, null], "600 K": [0.45, 0.45, 0.46, null], "900 K": [0.46, 0.46, 0.46, null]}, "highest_power_factor_over_relaxation_time_1e10_W_per_m_K2_s": {"300 K": 2.8, "600 K": 7.7, "900 K": 14}, "doping_at_that_power_factor_per_cm3": {"300 K": 3e+19, "600 K": 7e+19, "900 K": 1e+20}, "seebeck_coefficient_at_that_power_factor_microvolt_per_K": {"300 K": -130, "600 K": -137, "900 K": -138}, "gap_of_these_bands_eV": 5.33}, "structure": {"cell": {"a": 7.075, "b": 5.603, "c": 9.818}, "sites": [["Sr", "4c", 0.0036, 0.25, 0.1964], ["Sr", "4c", 0.3449, 0.25, 0.925], ["Si", "4c", 0.2788, 0.25, 0.5796], ["O", "4c", 0.0072, 0.25, 0.9262], ["O", "4c", 0.1838, 0.25, 0.4263], ["O", "8d", 0.1986, 0.0121, 0.6553]], "relaxed_in": "r²SCAN", "starting_structure": "a calculated one from the Materials Project"}, "ground_state": {"method": "r²SCAN", "program": "dft", "energy_above_hull_meV_per_atom": 6, "magnetic_order": "none"}, "notes_on_the_results": {"notes": ["The bands have a gap of 5.33 eV, against a gap of 5.33 eV without spin–orbit coupling.", "Within 0.3 eV of their bottom, the conduction bands have minima at Γ (one valley).", "The sums count the calculated bands' states within 1.2 eV of the band edges, with BoltzTraP2's limit on the Fermi function's argument (fd._FD_XMAX) set to 60. For the second set, our script finds the mean squared velocity at each energy in bins of 0.005 meV, on up to eight randomly shifted k-meshes.", "BoltzTraP2 interpolated the bands from 289 k-points that symmetry leaves distinct, and misses further points near the edges by about 1 meV. The crystal's lattice planes lie up to 9.8 Å apart, so each k-point near a band edge was put on a line of 12 across the zone, at right angles to those planes. As a check, the sums were repeated with lines of half as many, and with a Fourier series that is smoother from one line to the next, each time with other random shifts. That changes the given tables of Seebeck coefficients and conductivities by 5% or less, with a coefficient's size taken as at least 86 μV/K and at most 500. Any that it changes by over 5%, or doesn't give, is null, as is an axis's coefficient wherever its conductivity is. So is any mass or power factor that rests on one, or itself changes by over 10%, or whose best doping isn't settled.", "A Seebeck coefficient is also null where the Fermi level would lie over 0.5 eV beyond the gap, which wasn't calculated.", "The remaining notes are on the crystal's structure and ground state.", "The crystal lies 6 meV per atom above another structure of this formula, one from the Materials Project in space group P2_1/c."]}, "run_times": {"this_property": ["r²SCAN+SOC single point with band energies, 4 runs (28 atoms, 24 k-points): from 31 s (bands at 25 k-points) to 9.7 min (bands at 198 k-points) on 16 vCPUs, summing to 12 min.", "BoltzTraP2, band interpolation and Boltzmann transport, 3 runs (28 atoms, 20 bands): from 39 s to 43 s (both of those: 289 irreducible k-points) on 4 vCPUs (AMD EPYC), summing to 2.0 min.", "BoltzTraP2, band interpolation and search for valleys (28 atoms, 20 bands, 97 irreducible k-points): 3 s on 4 vCPUs (Intel Xeon).", "Together these used 3.3 vCPU-hours."]}}